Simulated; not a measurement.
{"formula": "GaAl3Sb4", "space_group": "P-43m", "property": "core-level shift in X-ray photoemission", "of": {"line": "Ga 2p", "reference": "gallium, in space group 64"}, "method": {"name": "r²SCAN without spin–orbit coupling, with a core electron taken out of one atom in a supercell of 32 atoms, and the valence electrons relaxed (ΔSCF). Our own script subtracts the reference crystal's result", "program": "VASP 6.6.1, with our DFT code and pydefect 0.10.1 for a charged supercell's images", "known_error": "In our tests on 31 lines of mostly covalent crystals with a gap and no oxygen or halogen, it missed the measured shifts by 0.3 eV on average, usually too high, and by about 0.9 in diamond, AlN and ZnS, while in ionic oxides most shifts were about 1 eV too high."}, "notes": ["The hole leaves the supercell charged. The screening part includes a correction of +0.19 eV for its periodic images, with the electrons' permittivity of 11.2 that our DFT code gives in r²SCAN.", "Counted from the valence band's top, as the known error's measurements of such crystals are too, a shift tells as much of that top as of the atom's charge. Counted from the Fermi level, as most spectra are, the line would lie higher by up to that top's real distance from the conduction band. The top is r²SCAN's, whose error differs between kinds of state, so a small shift between two crystals with unlike tops may be the functional's.", "If the valence band's top is mainly of the p states of Sb, spin–orbit coupling would raise it, and the shift with it, by tenths of an eV.", "A positive shift is a higher binding energy than the reference's. The initial-state part is from the level's depth in the ground state, and the screening part is positive where the hole is screened less well than in the reference. Satellites, vibrations and surfaces are left out.", "The level's depth is from the crystal's own cell, and the screening part from two runs of the supercell with the same settings, with the hole and without. There the hole's atom is a species of its own, and the others may have softer PAW files.", "The reference was calculated at its measured structure.", "The remaining notes are on the crystal's structure and ground state.", "Without spin–orbit coupling, a narrow gap in r²SCAN+rVV10 of a compound of Sb, Te, Hg or Tl can be too wide as well as too narrow.", "With spin–orbit coupling a gap in r²SCAN+rVV10 is usually too narrow, so it needn't be nearer the real one than the gap without."], "values": {"binding_energy_from_the_valence_band_top_eV": 1116.64, "binding_energy_shift_eV": 0.24, "initial_state_part_eV": -0.22, "screening_part_eV": 0.46, "counted_from": "the valence band's top", "reference_counted_from": "the Fermi level"}, "structure": {"cell": {"a": 6.146}, "sites": [["Ga", "1a", 0, 0, 0], ["Al", "3c", 0, 0.5, 0.5], ["Sb", "4e", 0.2494, 0.2494, 0.2494]], "relaxed_in": "r²SCAN+rVV10", "starting_structure": "an ordered model of a disordered alloy, made by putting other elements into a structure from the Materials Project or the Crystallography Open Database and relaxing it with the learned potential PET-OMat"}, "ground_state": {"method": "r²SCAN+rVV10", "program": "our DFT code", "energy_above_hull_meV_per_atom": 2, "magnetic_order": "none"}, "run_times": {"this_property": ["Our DFT code, r²SCAN DFPT permittivity and Born charges with their ground state (8 atoms, 128 k-points, 250-point k-mesh for the density and further k-points of its own for the field's response): 47 s on 16 vCPUs (AMD EPYC).", "pydefect, image-charge correction: 1 s on 4 vCPUs (AMD EPYC).", "Its runs, timed or not, include those on its reference."]}}